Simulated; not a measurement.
{"step": "SiH2I2* → SiH2I* + I*", "covered_by": "N(CH3)2*, 5 in the cell, or 3.7 a nm²", "face": "C54-TiSi₂(111)", "about": "Part of a network of reactions for the thermal atomic layer deposition of TiSi2 on itself. The slab was cut from the crystal at rev-vdW-DF2's lattice (a = 4.805, b = 8.267, c = 8.541 Å), and is 6.9 Å thick, with its lowest 42% of atoms held and Si outermost. In rev-vdW-DF2 it had the lowest surface energy of 26 endings of 9 low-index faces that aren't polar, each in its smallest cell, at chemical potentials midway between those of the film's equilibria with its two neighbouring solids. In rev-vdW-DF2's tests of this slab with Cl, CO and an adatom, a finer k-mesh than the energies' moved an energy of adsorption by up to 0.01 eV (1.1%), a wider cell (where the site was the same) by 0.006 eV (0.5%), and more held layers by 0.04 eV (3.5%), where the percentages are of those energies' mean size. The film is taken to be this form of the crystal, though it may grow in another, or be amorphous.", "method": "Plane-wave PAW DFT in our DFT code. rev-vdW-DF2 made the structures and vibrations, from starts that learned potentials proposed, and r²SCAN+rVV10, optB88-vdW and RPBE are single points on those structures. optB88-vdW is close kin to rev-vdW-DF2, so their agreement shows little. RPBE has no dispersion, so it binds large fragments too weakly, to the slab and to each other. A star marks what is adsorbed. Energies are electronic, with no zero-point energy unless they say so. PET-MAD ran with D3 dispersion. The slab is Ti24Si48, with its lowest 30 atoms held, in a cell of 1.36 nm² by 27.5 Å, with a dipole correction. Its k-mesh is 2×2 shifted for structures and 3×3 for energies, which are extrapolated from a Gaussian smearing of 0.2 eV. Each energy had a search for lower electronic states. rev-vdW-DF2's also tested for a magnet, and the other methods have spin only where it found one. In a bond or a structure the slab's atoms are marked (s) and the layer's (l), and z is from the slab's highest atom under the layer alone. Atoms count as bonded within 1.22 times the sum of their covalent radii plus 0.1 Å, and hollows of different stacking aren't told apart. Wavenumbers are with the slab held still, so by the reduced mass the stretch of a bond to one of its atoms is too low, by up to about half where that atom is much the lighter. The layer is held still too, so the stretch of a heavy atom's bond to one of its light atoms can be several times too low. The layer's copies are spectators, and whatever the equation names is added to them. Every structure has that same count, which stay whole on the slab but are arranged anew, and its energy is taken against the layer alone, as its own search arranged it, which needn't be the lowest way. What is added can squeeze the spectators into the rest of a small cell, which can cost more than on a wide face at this coverage. Only a metal atom that is added, bare or in a complex, may bond to spectators, and not if one of its ligands is their like. Any other bond to one counts as another species, and so as another step. Whether such a layer would form, or last at a process's temperature, isn't tested here. Each reactant and product is at its lowest found, in a cell of its own with the whole layer. But SiH2I2* was sought by landing the free molecule, so a lower form may lie behind a barrier. A path may pass through such a form, and the values still count from the given one.", "the_layer_alone_in_rev-vdW-DF2": {"copies_by_their_bonds": {"N to 1 Si and 1 Ti": 3, "N to 1 Si": 2}}, "search": "The learned potential PET-MAD began 18 scans and 40 guesses with the bonds half made, tried tops in 112 further arrangements of the spectators, and refined the lowest. A further search put DFT's top on the clean face among the spectators. DFT tried only the lowest few paths, and a lower one may exist. Moves between sites, of the spectators too, are taken to be faster than the step.", "known_errors": ["Against 15 barriers of small molecules on Ru, Rh, Ir and NiAl, derived from measurements (three are those of functionals that match molecular beams, one of them RPBE), the mean absolute error was 0.41 eV (46% of the mean size) in rev-vdW-DF2, 0.50 (55%) in r²SCAN+rVV10, 0.35 (39%) in optB88-vdW and 0.16 (18%) in RPBE. On average rev-vdW-DF2 put the 7 from the gas 0.56 eV (77%) too low, the 5 splittings on the surface 0.29 eV (31%) too low and the 3 recombinations 0.28 eV (22%) too high. In rev-vdW-DF2, 29 differences between them of over 0.2 eV (0.87 on average) were 58% off, and 86% had the right sign. So rev-vdW-DF2 missed our pass mark (0.2 eV and 25%, with differences under 50% off and 85% right in sign). RPBE met it. Trends between faces are barely tested. No measured case had a halogen, a precursor or a large ligand, or was on Mo or a silicide.", "That check is of clean faces. Among spectators only two values were checked, water's binding among O on Ru and CO's barrier to burning among O on Rh (with 0.44 of a layer, against the measured 0.5), and the mean absolute error was 0.18 eV (20% of the mean size) in rev-vdW-DF2, 0.33 (37%) in r²SCAN+rVV10, 0.18 (21%) in optB88-vdW and 0.27 (30%) in RPBE. These are too few for a pass.", "A lower arrangement may exist. A fragment that is no step's reactant has seldom had such a start.", "Of 161 random states and tops on covered faces, a search twice as long from another seed found one lower by over 0.1 eV for 29 (18%), by 1.12 eV at most, and only a higher one for 25. It found one for 1 of the 2 that had none.", "In 14 random cases with no spin in the narrower cells, VASP's r²SCAN+rVV10 gave the saddles' heights over their two ends within 0.008 eV of this program's on average (1.0% of their mean size), and 0.04 eV at worst."], "outcome": "The top is a saddle that was converged on DFT's forces, with a negative curvature along its mode. DFT relaxations from its two sides gave the structures before and after it. Those could stop at 0.05 eV/Å, so either may be a shelf and no true minimum.", "top_above_the_reactants_eV": {"covered": {"rev-vdW-DF2": 0.63, "r²SCAN+rVV10": 0.71, "optB88-vdW": 0.66, "RPBE": 1.55, "range": "0.92 eV, 104% of their mean size (0.08 eV without RPBE)"}, "clean": {"r²SCAN+rVV10": 0.41, "optB88-vdW": 0.41, "RPBE": 0.25}}, "top_above_the_free_molecule_eV": {"covered": {"rev-vdW-DF2": 0.19, "r²SCAN+rVV10": 0.26, "optB88-vdW": 0.07, "RPBE": 1.8, "range": "1.73 eV, 298% of their mean size (0.19 eV without RPBE)", "signs": "agree"}, "clean": {"r²SCAN+rVV10": -0.09, "optB88-vdW": -0.17, "RPBE": 0.59}}, "top_above_the_products_eV": {"covered": {"rev-vdW-DF2": 1.1, "r²SCAN+rVV10": 1.18, "optB88-vdW": 1.05, "RPBE": 0.89, "range": "0.29 eV, 27% of their mean size (0.13 eV without RPBE)"}, "clean": {"r²SCAN+rVV10": 1.34, "optB88-vdW": 1.28, "RPBE": 1.09}}, "reaction_energy_eV": {"covered": {"rev-vdW-DF2": -0.47, "r²SCAN+rVV10": -0.46, "optB88-vdW": -0.39, "RPBE": 0.66, "range": "1.13 eV, 228% of their mean size (0.08 eV without RPBE)", "signs": "differ, but only by RPBE's"}, "clean": {"rev-vdW-DF2": -0.97, "r²SCAN+rVV10": -0.92, "optB88-vdW": -0.87, "RPBE": -0.84}}, "rise_of_the_top_from_the_clean_face_eV": {"r²SCAN+rVV10": 0.34, "optB88-vdW": 0.24, "RPBE": 1.21, "signs": "agree"}, "rates": {"about": "By transition-state theory, at kT/h over the highest in free energy of the top and the two sides, with no tunnelling, diffusion or count of equivalent paths. Where two fragments meet, a constant is per site, and is to be multiplied by both coverages. The adsorbate's atoms vibrate harmonically on a rigid slab, with imaginary modes and those under 50 cm⁻¹ raised to that, which understates the entropy of what is loosely bound. They leave out the layer's own vibrations and the entropy of its arrangements.", "°C": [200, 300, 400], "forward": {"rev-vdW-DF2_zero_point_change_to_the_top_eV": -0.04, "rev-vdW-DF2_prefactor_over_the_top_at_300_°C_per_s": "1.4e+12", "log10_rate_constant_per_s": {"rev-vdW-DF2": [5.8, 7.0, 7.8], "r²SCAN+rVV10": [4.9, 6.2, 7.1], "optB88-vdW": [5.5, 6.7, 7.6], "RPBE": [-4.0, -1.1, 0.9], "range": [9.8, 8.1, 6.9], "range_without_RPBE": [0.9, 0.8, 0.7]}}, "backward": {"rev-vdW-DF2_zero_point_change_to_the_top_eV": -0.01, "rev-vdW-DF2_prefactor_over_the_top_at_300_°C_per_s": "3.3e+12", "log10_rate_constant_per_s": {"rev-vdW-DF2": [0.8, 2.9, 4.3], "r²SCAN+rVV10": [0.0, 2.2, 3.8], "optB88-vdW": [1.4, 3.3, 4.7], "RPBE": [3.0, 4.7, 5.9], "range": [3.0, 2.5, 2.1], "range_without_RPBE": [1.4, 1.1, 0.9]}}, "from_the_gas": {"about": "Of an ideal gas that is trapped at every collision, and then either leaves or takes this step, on 15 sites a nm². It assumes a free way to where the path begins, which may be a ready hole in the layer, so the real chance may be orders of magnitude lower.", "collisions_per_site_and_s_at_10_Pa": [4800.0, 4400.0, 4000.0], "log10_chance_per_collision_if_the_way_in_is_free": {"rev-vdW-DF2": [-7.0, -6.5, -6.1], "r²SCAN+rVV10": [-7.7, -7.1, -6.6], "optB88-vdW": [-5.7, -5.4, -5.2], "RPBE": [-24.2, -20.7, -18.2], "range": [18.5, 15.3, 13.0], "range_without_RPBE": [2.0, 1.7, 1.4]}}}, "in_rev-vdW-DF2": {"apart": {"SiH2I2*": "it lies clear of the slab", "I*": "I to 1 Si and 1 Ti", "SiH2I*": "Si to 1 Si and 1 Ti; H to 1 Ti"}, "along_the_path": {"before": {"eV_against_the_top_on_the_structures_mesh": -0.17, "parting_I1–Si2_Å": 2.46, "bonded": "no bond to the slab"}, "top": {"eV_against_the_top_on_the_structures_mesh": 0.0, "parting_I1–Si2_Å": 2.61, "bonded": "I to 1 Ti; Si to 1 Si"}, "after": {"eV_against_the_top_on_the_structures_mesh": -0.42, "parting_I1–Si2_Å": 3.92, "bonded": "I to 1 Si and 1 Ti; Si to 1 Si"}}, "at_the_top": {"bonds_to_the_slab_Å": {"I1–Ti(s)": [2.99], "Si2–Si(s)": [2.75]}, "own_bonds_Å": {"I1–Si2": 2.61, "Si2–H3": 1.49, "Si2–H4": 1.49, "Si2–I5": 2.56}, "bader_charge_e": -0.26, "bader_charges_e": {"I1": -0.36, "Si2": 1.86, "H3": -0.62, "H4": -0.62, "I5": -0.53}, "work_function_eV": {"the_layer_alone": 3.29, "with_it": 4.11}, "wavenumbers_cm-1": "43i 16 24 59 71 85 123 170 246 379 640 702 751 2085 2146", "to_the_nearest_spectators_Å": ["H3–H(l) 2.07", "Si2–H(l) 2.93", "I1–H(l) 3.04"], "structure_Å": "I1 0.00 0.00 1.79; Si2 -1.38 -2.11 2.45; H3 -0.93 -3.47 2.04; H4 -2.85 -1.91 2.68; I5 -0.60 -2.23 4.89; Ti(s) -0.19 -0.12 -1.19; Si(s) -1.84 -1.94 -0.25; H(l) -0.07 -5.28 2.56; H(l) -3.18 -4.34 1.87; H(l) -2.65 1.40 1.27"}}, "notes": ["SiH2I2* is bound differently on the clean face (I to 1 Ti), so the two faces' values are of unlike states.", "The two faces' tops are bound in unlike ways, so their difference includes a change of path.", "In RPBE the reactant lies above the free molecule at this structure, so barriers and rates from that state mean little there."], "doubts": ["The barrier to getting through the layer from the gas has no estimate here, and may be what limits this step.", "Some of these results are doubtful; see the notes after them."], "notes_on_the_results": {"doubts": ["On PET-MAD 11 of 56 starts of SiH2I2* broke up, so it may split where it reaches the slab, as most of those starts put it in a ready hole in the layer. Its state is only the lowest that stayed whole.", "SiH2I2* on the clean face has a pose 0.46 eV lower in rev-vdW-DF2 that counts as broken, though its Si–H distance is only 2.06 Å, so its energy depends on where a bond is taken to end.", "In rev-vdW-DF2 2 of 5 starts of SiH2I2* on the clean face didn't stay as they were. The lowest of those became SiHI2* + H*, 0.46 eV below the given state, which may be short-lived.", "On PET-MAD 17 of 112 starts of SiH2I2* on the clean face broke up, so it may split as it lands. Its state is only the lowest that stayed whole."]}, "run_times": ["a search for a fragment's layers with the learned potential PET-MAD (180 atoms): 5,243 s on 16 vCPUs (AMD EPYC).", "anneals by molecular dynamics, and relaxations with a learned potential, and not DFT (117 atoms): 127 s on one shared H100.", "relaxations with a learned potential, and not DFT (117 atoms): 2 s on one shared H100.", "rev-vdW-DF2 relaxation of a slab in our DFT code, 5 runs (117 atoms): 136 to 335 s each on 16 vCPUs (AMD EPYC, Intel Xeon).", "rev-vdW-DF2 single point on a slab in our DFT code, with a search for lower electronic states, 4 runs (117 to 122 atoms): 24 to 1,134 s each on 16 vCPUs (AMD EPYC, Intel Xeon).", "a search for a fragment's poses with the learned potential PET-MAD (77 atoms): 744 s on 16 vCPUs (AMD EPYC).", "a search for a step's saddles with the learned potential PET-MAD, 3 runs (77 to 122 atoms): 1,220 to 5,122 s each on 16 vCPUs (AMD EPYC, Intel Xeon).", "a search for a fragment's poses among spectators with the learned potential PET-MAD (122 atoms): 756 s on 16 vCPUs (Intel Xeon).", "rev-vdW-DF2 search for a saddle and its ends in our DFT code, with the learned potential PET-MAD choosing the steps (122 atoms): 1,295 s on 16 vCPUs (Intel Xeon).", "r²SCAN+rVV10 single point on a slab in our DFT code, with a search for lower electronic states, 2 runs (117 to 122 atoms): 162 to 289 s each on 16 vCPUs (AMD EPYC, Intel Xeon).", "optB88-vdW single point on a slab in our DFT code, with a search for lower electronic states, 2 runs (117 to 122 atoms): 106 to 151 s each on 16 vCPUs (Intel Xeon).", "RPBE single point on a slab in our DFT code, with a search for lower electronic states, 2 runs (117 to 122 atoms): 59 to 175 s each on 16 vCPUs (Intel Xeon).", "rev-vdW-DF2 force constants of an adsorbate by finite differences in our DFT code (122 atoms): 818 s on 16 vCPUs (Intel Xeon)."]}